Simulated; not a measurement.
{"formula": "TlBaPS4", "space_group": "P2_1/m", "property": "effective masses", "method": {"name": "r²SCAN+rVV10 without spin–orbit coupling or phonons, as the bare bands' conductivity masses, averaged over each edge's carriers at 300 K", "program": "The DFT code and BoltzTraP2 26.3.1", "known_error": "In our tests against HSE06 with spin–orbit coupling, r²SCAN's mean masses were 8% off for the electrons of 12 semiconductors and 13% off for the holes of nine, which were mostly too light."}, "notes": ["A carrier's mass is the harmonic mean over directions.", "The distance to the next band is the least at one k-point, among the states within 0.1 eV of the edge.", "Spin–orbit coupling on its heavy atoms can change the masses markedly.", "Coordinates of k are in the reciprocal axes of the conventional cell.", "The remaining notes are on the crystal's structure and ground state.", "The gap in r²SCAN+rVV10 is typically 20 to 30% too narrow, by our tests."], "values": {"electron_mass_mₑ": 0.63, "electron_masses_by_direction_mₑ": {"at 9° from [10−1]": 0.51, "along b": 0.63, "at 21° from the normal to the bc plane": 0.83}, "electron_density_of_states_mass_mₑ": 0.63, "effective_density_of_conduction_states_at_300_K_per_cm3": 1.3e+19, "conduction_bottom_at": "zone-boundary point k = (0.5, 0, −0.5)", "distance_to_the_next_conduction_band_eV": 0.79, "hole_mass_mₑ": 1.1, "hole_masses_by_direction_mₑ": {"along b": 0.44, "at 3° from a": 3.8, "at 3° from the normal to the ab plane": 12}, "hole_density_of_states_mass_mₑ": 2.6, "effective_density_of_valence_states_at_300_K_per_cm3": 1e+20, "valence_top_at": "zone-boundary point k = (0.5, 0, 0)", "distance_to_the_next_valence_band_eV": 0.08}, "structure": {"cell": {"a": 6.616, "b": 6.679, "c": 8.879, "beta": 107.82}, "sites": [["Tl", "2e", 0.2028, 0.25, 0.4203], ["Ba", "2e", 0.2769, 0.25, 0.9652], ["P", "2e", 0.6781, 0.25, 0.7761], ["S", "2e", 0.8183, 0.25, 0.0202], ["S", "2e", 0.8927, 0.25, 0.6559], ["S", "4f", 0.5155, 0.5044, 0.2777]], "relaxed_in": "r²SCAN+rVV10", "starting_structure": "a calculated one from the Alexandria database"}, "ground_state": {"method": "r²SCAN+rVV10", "program": "dft", "energy_above_hull_meV_per_atom": 0, "magnetic_order": "none"}, "run_times": {"this_property": ["r²SCAN+rVV10 single point with band energies, 5 runs (14 atoms, 24 k-points): from 8 s (bands at 48 k-points) to 13 s (bands at 320 k-points) on 16 vCPUs (AMD EPYC), summing to 54 s.", "BoltzTraP2, band interpolation and Boltzmann transport (14 atoms, 6 bands, 544 irreducible k-points): 6 s on 4 vCPUs (AMD EPYC).", "Together these used 15 vCPU-minutes."]}}